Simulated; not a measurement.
{"formula": "CaMg2Rh3O8", "space_group": "R3m", "property": "band gap", "method": {"name": "HSE06, without phonons or spin–orbit coupling", "program": "dft", "known_error": "We have no test on such magnets, and in our tests on 44 magnetic insulators of 3d metals HSE06 missed the measured gap by 0.7 eV on average."}, "notes": ["Whether the gap is direct is judged in the zone of the magnetic cell, which is twice as large as the crystal's primitive cell and folds its bands.", "In our tests on eight semiconductors of Ru or Ir, HSE06's gaps were 0.3 eV wider than measured on average, and r²SCAN's were the nearer in six.", "An atomic sphere holds only a third to three quarters of a 4d or 5d ion's spin.", "The remaining notes are on the crystal's structure and ground state.", "Without a U, r²SCAN can turn an insulating oxide or halide with moments into a metal.", "r²SCAN can give a metal moments that are too large, or that the real one lacks, and can choose the wrong order."], "caution": "Some of these results are doubtful; see the notes after them.", "values": {"band_gap_eV": 0.11, "gap_type": "direct", "least_direct_gap_eV": 0.11, "sizes_of_the_largest_moments_within_atomic_spheres_μB": {"Rh": 0.19}}, "structure": {"cell": {"a": 6.207, "c": 14.661}, "sites": [["Ca", "3a", 0, 0, 0], ["Mg", "3a", 0, 0, 0.2382], ["Mg", "3a", 0, 0, 0.6151], ["Rh", "9b", 0.1678, 0.8322, 0.4511], ["O", "3a", 0, 0, 0.3785], ["O", "3a", 0, 0, 0.8509], ["O", "9b", 0.1428, 0.8572, 0.7097], ["O", "9b", 0.1785, 0.8215, 0.1941]], "relaxed_in": "r²SCAN", "starting_structure": "a calculated one from the Alexandria database"}, "ground_state": {"method": "r²SCAN", "program": "dft", "energy_above_hull_meV_per_atom": 61, "band_gap_eV": 0.0, "magnetic_order": "antiferromagnetic"}, "notes_on_the_results": {"notes": ["HSE06 can hold up moments and open a false gap in a compound of a 4d or 5d metal that is really a metal, as many ruthenates and molybdates are."]}, "run_times": {"this_property": ["HSE06 single point with band energies, 3 runs (28 atoms, 49 k-points, spin-polarised): from 2.5 min (bands at 4 k-points) to 3.6 min (bands at 11 k-points) on 16 vCPUs (AMD EPYC), summing to 9.7 min.", "PBEsol+U single point (28 atoms, 16 k-points, spin-polarised): 11 s on 4 vCPUs (AMD EPYC).", "HSE06 single point (28 atoms, 49 k-points, spin-polarised): 64 s on 16 vCPUs (AMD EPYC).", "Together these used 2.9 vCPU-hours."]}}